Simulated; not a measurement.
{"material": "amorphous Sb₂₁As₁₀Se₆₉", "family": "selector and phase-change alloys", "design": {"base": "Se", "second": "Sb", "second_percent": 21, "third": "As", "third_percent": 10, "fourth": null, "fourth_percent": 0}, "nominal_atomic_percent": {"As": 10.0, "Sb": 21.0, "Se": 69.0}, "method": "One cell of this glass. A learned potential (a NEP) made a melt of about 100 atoms at 1400 K. The DFT code then cooled it on r²SCAN+rVV10's own forces, from 1200 to 300 K at 14 K/ps under 0.3 GPa, at Γ, with large-core PAW datasets, a cutoff of 300 eV, a smearing of 0.15 eV, steps of 10 fs and a loose convergence of the electrons. It then relaxed the atoms and the volume at 0 K, with its usual datasets. One cell's values scatter about the glass's. The load was chosen to bring six trial glasses near their measured densities when a learned potential cooled them. So fast a quench leaves more disorder than a real glass has, and the composition may really crystallise or unmix. The DFT code calculated the cells in r²SCAN+rVV10 at Γ, without spin. A cell counts as relaxed if no force is over 0.15 eV/Å. A learned potential proposes how the ions follow a strain or a field, and directions in which it slides are pinned. That can leave one cell's modulus a fifth too high. The moduli are Voigt's averages, an upper bound. Neighbours are counted within 0.4 Å of the sum of their covalent radii but not across four-membered rings, and their means are over the atoms. The mean bond length averages each kind of bond's median. The formation energy is from the elements' crystals, in the same build and at the same cutoff but on their own k-meshes, with no correction. The electrons' responses are plain r²SCAN's. ε∞ and the Born charges are by perturbation theory, on a shifted 2×2×2 mesh. The spectrum is the DFT code's, of independent electrons on a 2×2×2 mesh, with the empty bands raised by HSE06's shift. Tauc's line is fitted where α is 100,000 to 400,000 per cm. The index is at 1550 nm, from that spectrum alone. The index leaves out the defects' absorption, below the Tauc gap or under 0.25 eV in r²SCAN. From that cut up to the foot of the range of Tauc's fit, or to 0.2 eV above the cut if that is higher, ε₂ is capped by a curve of Tauc's form, (1 − cut/E)², which is scaled to meet the spectrum there, so that ε₂ falls to zero with no step. That shape is a choice. The cut, and the share of ε₂ that the cap keeps, are the whole glass's. A nearly gapless cell's index can be a fifth from the others'. In plain r²SCAN this cell's gap is 0.38 eV at Γ, but 0.16 eV on the spectrum's mesh, so a gap at Γ overstates its band gap.", "check_against_measurements": "None of these values has been checked against measurements.", "atoms_in_the_cell": {"As": 10, "Sb": 20, "Se": 67}, "density_g_per_cm3": 4.745, "youngs_modulus_gpa": null, "mean_coordination": 2.351, "mean_bond_length_angstrom": 2.519, "formation_energy_ev_per_atom": -0.073, "refractive_index": 2.954, "tauc_gap_ev": 1.471, "bulk_modulus_gpa": null, "shear_modulus_gpa": null, "hse06_gap_between_levels_at_gamma_ev": 0.595, "failures": ["It gave no response to a field. Its gap in r²SCAN is under 0.25 eV, at Γ or on a 2×2×2 mesh, which is too narrow for a response to a field."], "structure_relaxed_by_dft": {"cubic_cell_side_angstrom": 14.368, "positions_angstrom": {"As": [[3.578, 6.303, 0.175], [0.25, 8.267, 3.931], [0.968, 5.096, 7.76], [4.219, 8.991, 3.248], [13.018, 8.166, 11.252], [7.98, 0.815, 9.65], [1.491, 2.406, 6.021], [9.816, 9.929, 10.94], [5.76, 11.194, 7.347], [6.68, 3.408, 11.72]], "Sb": [[13.345, 1.911, 8.927], [11.843, 10.378, 3.267], [2.874, 1.858, 2.425], [3.049, 8.383, 7.357], [2.358, 11.169, 10.856], [5.696, 0.412, 6.377], [5.182, 5.45, 6.187], [9.846, 12.664, 11.039], [10.389, 0.824, 1.154], [8.663, 7.348, 7.54], [11.078, 4.176, 6.666], [13.885, 2.351, 14.085], [5.722, 4.488, 2.47], [4.022, 10.76, 0.109], [9.559, 5.875, 11.046], [6.879, 13.499, 1.375], [13.42, 12.058, 11.33], [5.987, 9.88, 11.03], [1.84, 10.997, 5.984], [11.859, 4.048, 2.0]], "Se": [[2.875, 6.539, 5.57], [11.833, 14.186, 3.107], [8.234, 0.06, 3.36], [8.548, 4.932, 6.678], [3.685, 0.512, 0.393], [13.547, 1.827, 6.336], [7.953, 4.196, 9.831], [5.907, 1.355, 0.275], [6.298, 6.447, 4.036], [6.286, 12.426, 5.362], [13.608, 9.036, 1.903], [12.97, 12.38, 2.139], [2.688, 8.249, 1.436], [5.513, 9.074, 6.241], [3.109, 4.775, 2.077], [0.55, 13.197, 5.463], [5.653, 12.214, 12.879], [8.873, 8.175, 2.455], [11.481, 9.467, 12.629], [5.87, 10.004, 1.775], [7.997, 1.123, 7.293], [10.265, 12.067, 5.608], [1.923, 5.047, 11.632], [2.255, 2.005, 8.3], [2.777, 10.968, 3.567], [8.078, 9.482, 12.544], [9.635, 10.248, 1.732], [0.838, 11.243, 13.028], [4.41, 3.305, 5.03], [10.801, 6.84, 8.95], [0.904, 13.094, 9.798], [11.583, 11.368, 7.45], [5.936, 6.147, 0.374], [2.355, 0.261, 5.048], [4.204, 8.91, 12.66], [9.134, 13.157, 0.094], [9.84, 3.829, 13.517], [0.793, 7.307, 8.58], [11.66, 6.332, 0.769], [13.65, 9.96, 9.76], [13.069, 6.598, 4.824], [11.394, 13.18, 8.944], [7.601, 12.775, 9.794], [0.32, 5.807, 13.283], [6.154, 7.403, 10.008], [0.399, 1.396, 2.035], [8.578, 10.392, 5.588], [3.55, 12.052, 7.802], [6.432, 1.531, 4.138], [0.41, 8.148, 12.946], [3.848, 7.207, 9.577], [10.802, 2.36, 8.47], [9.659, 4.344, 3.304], [11.391, 4.184, 11.763], [9.331, 6.671, 0.717], [13.642, 9.855, 5.463], [13.77, 4.681, 3.679], [1.093, 1.455, 12.234], [10.035, 8.491, 5.597], [13.657, 4.443, 9.354], [12.201, 0.457, 13.613], [8.392, 2.076, 12.895], [2.716, 3.149, 12.681], [3.877, 13.161, 11.618], [10.281, 2.569, 4.735], [5.807, 1.57, 10.455], [3.098, 4.191, 8.72]]}}, "notes_on_the_results": {"why_null": "Values of youngs_modulus_gpa, bulk_modulus_gpa and shear_modulus_gpa that aren't known to be sound are left out."}, "run_times": ["melt and quench on a learned NEP in LAMMPS, and an anneal on PET-MAD-S 1.6, of which only 4 hot melts are used here, 6 runs (97 to 103 atoms): 1,151 to 1,372 s each on 4 vCPUs (AMD EPYC).", "r²SCAN+rVV10 dynamics in the DFT code, for one of a quench's four stages, 16 runs (97 to 103 atoms): 201 to 318 s each on one H100.", "r²SCAN+rVV10 relaxation, 4 runs (97 to 103 atoms): 121 to 197 s each on 8 vCPUs (AMD EPYC).", "r²SCAN optical spectrum and HSE06 levels in the DFT code, 4 runs (97 to 103 atoms): 208 to 354 s each on 16 vCPUs (Intel Xeon).", "r²SCAN+rVV10 elastic constants in the DFT code, with the ions' moves proposed by the learned potential PET-MAD-S 1.6, 4 runs (97 to 103 atoms): 191 to 436 s each on 16 vCPUs (AMD EPYC, Intel Xeon).", "r²SCAN response to a field in the DFT code, 3 runs (97 to 103 atoms): 22 to 25 s each on one H100.", "r²SCAN+rVV10 force constants in the DFT code, along moves proposed by the learned potential PET-MAD-S 1.6, 3 runs (97 to 103 atoms): 128 to 147 s each on 16 vCPUs (AMD EPYC)."]}